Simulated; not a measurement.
{"formula": "LaP", "space_group": "Fm-3m", "property": "point defect", "of": {"defect": "interstitial La"}, "method": {"name": "r²SCAN+rVV10 supercell at one k-point, searched from several starting structures in PBEsol, corrected for its size, and set against HSE06's band edges", "program": "VASP 6.6.1, with our DFT code for the band edges and the permittivity, and pydefect 0.10.1 for the correction", "known_error": "This sort of defect wasn't checked systematically, but donors' levels deeper than 0.1 eV were 0.4 eV from measured ones on average, and anion vacancies' 0.6 eV; formation energies were 0.5 eV off for Schottky and Frenkel pairs, nearly all in halides, and a like calculation of neutral oxygen vacancies was 0.8 eV off; those tests had no host whose gap r²SCAN closes."}, "caution": "Some of these results are doubtful; see the notes after them.", "values": {"host_band_gap_eV": 0.13, "stable_charges": [3, 2, 1, 0], "further_charges_may_be_stable": true, "transition_levels": [{"charges": "+3/+2", "above_valence_band_eV": 0.12, "below_conduction_band_eV": 0.01, "kind": "shallow donor"}, {"charges": "+2/+1", "above_valence_band_eV": 0.12, "below_conduction_band_eV": 0.0, "kind": "shallow donor"}, {"charges": "+1/0", "above_valence_band_eV": 0.12, "below_conduction_band_eV": 0.0, "kind": "shallow donor"}], "formation_energy_with_fermi_level_at_valence_band_top_eV": {"+3": 1.14, "+2": 1.25, "+1": 1.38, "0": 1.5}, "formation_energy_with_fermi_level_in_mid_gap_eV": 1.33, "growth_for_these_energies": {"favours_the_defect": "most", "chemical_potentials_from_elements_at_0_K_eV": {"La": -0.11}, "in_equilibrium_with": ["solid La₆P₅ from Alexandria"]}, "opposite_growth": {"chemical_potentials_from_elements_at_0_K_eV": {"La": -3.42}, "in_equilibrium_with": ["solid LaP₂ from the Materials Project"], "adds_to_formation_energy_eV": 3.31}}, "structure": {"cell": {"a": 6.05}, "sites": [["La", "4a", 0, 0, 0], ["P", "4b", 0.5, 0.5, 0.5]], "relaxed_in": "r²SCAN+rVV10", "starting_structure": "a measured one from the Crystallography Open Database"}, "ground_state": {"method": "r²SCAN+rVV10", "program": "our DFT code", "energy_above_hull_meV_per_atom": 0, "magnetic_order": "none"}, "notes_on_the_results": {"notes": ["Charges from +3 to +1 were calculated, in a supercell of 54 atoms whose images lie 12.8 Å apart. There, at one mean-value k-point, away from Γ, VASP relaxed four defect structures with PBEsol, and then, with r²SCAN+rVV10, the best at each charge that the defect held. A relaxation stops, often at its first step in the second functional, once it is predicted to gain under 4 meV more in the first or 8 meV in the second, and that gain is counted. One that runs out of steps may have up to 50 meV left. The size correction (after Kumagai and Oba) uses a static permittivity of 58. Across a direct gap of only 0.32 eV that permittivity may be too large, and so the correction too small. It may also be unconverged.", "Aligned by the mean electrostatic potential, HSE06's valence-band top lies 0.11 eV below r²SCAN+rVV10's, and its conduction-band bottom 0.03 eV below r²SCAN+rVV10's, whose gap is 0.05 eV with the supercell's settings. Since its bands meet or nearly do, r²SCAN+rVV10's edges needn't be the same states as HSE06's, so whatever rests on them is rough. Unless it is said below, a deep level stays put while those edges move, so its depth changes by that edge's shift.", "The level (+3/+2) is shallow: no deeper state of its electron was found by a search that began in PBEsol, and a hydrogen-like model with a calculated band mass of 0.16 free-electron masses binds it by under 0.01 eV. The level (+2/+1) is shallow: no deeper state of its electron was found by a search that began in PBEsol, and a hydrogen-like model with a calculated band mass of 0.16 free-electron masses binds it by under 0.01 eV. The level (+1/0) is shallow: no supercell had that charge, and a hydrogen-like model with a calculated band mass of 0.16 free-electron masses binds it by under 0.01 eV.", "At a charge of +3, it has 4 P at 2.70 Å and 4 La at 3.01 Å.", "From its element at 0 K, whatever else that would form, it costs 0.11 eV less.", "Where La has a partly filled d or f shell, its levels are less sure, since r²SCAN misplaces such a shell. Much of the conduction-band bottom lies on La, whose 4f levels r²SCAN+rVV10 misplaces, so the defect's levels are less sure than usual. No run was made at a charge of 0, so a deeper state there isn't ruled out. No run was made at a negative charge, since the search stops where PBEsol shows no level of the defect's own for more electrons, so such a state isn't ruled out.", "With so narrow a gap in r²SCAN the bands are far from parabolic, so the band mass is rough, and so is a shallow level's depth. Only the nearest neighbours are listed, so longer bonds may be left out.", "The remaining notes are on the crystal's structure and ground state.", "The ground state's bands, in r²SCAN+rVV10, touch or overlap only slightly, and that functional can close a real gap."]}, "run_times": {"this_property": ["Our DFT code, r²SCAN single point, 2 runs (2 atoms): 4 s (6×6×6 k-mesh) and 7 s (16×16×16 k-mesh) on 4 vCPUs (AMD EPYC).", "Our DFT code, r²SCAN single point with band energies, 4 runs (2 atoms): from 4 s (9×9×9 k-mesh, bands at 3 k-points) to 6 s (9×9×9 k-mesh, bands at 132 k-points) on 4 vCPUs (AMD EPYC), summing to 20 s.", "Our DFT code, HSE06 single point with band energies, 4 runs (2 atoms, 7×7×7 k-mesh): from 13 s (bands at 2 k-points) to 34 s (bands at 6 k-points) on 16 vCPUs (AMD EPYC), summing to 84 s.", "Our DFT code, r²SCAN DFPT Γ-point phonons, permittivity and Born charges with their ground state (2 atoms, 9×9×9 k-mesh, 14×14×14 k-mesh for the density and further k-points of its own for the field's response): 19 s on 4 vCPUs (AMD EPYC).", "pydefect, finite-size charge corrections, 5 runs: 2 s each on 4 vCPUs (Intel Xeon), summing to 10 s.", "Its runs, timed or not, include those on the perfect crystal, and any on an element, but not those behind its hull of competing phases."]}}